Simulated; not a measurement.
{"formula": "Mg5CuAu4", "space_group": "P4/mmm", "property": "Bader charges", "method": {"name": "r²SCAN, with Bader's analysis of the density", "program": "our DFT code", "known_error": "In our tests on over 100 crystals, our DFT code's and VASP's mean charges of an element differed by 0.01 e in the median, and by about 0.3 e at most, in perchlorates, where our DFT code's match a calculation with all the electrons."}, "notes": ["Sites are numbered by element in the order of the structure's list, and are given only where an element's atoms differ by 0.05 e or more.", "A Bader charge is not an oxidation state: in a salt it's usually smaller, and in an alloy it also counts how the atoms share the space.", "Our own script averages the atoms' charges, and gives any maximum of the density on a bond between two like atoms of a non-metal or metalloid to those atoms.", "Electrons between the atoms, as in an electride, count as an atom's unless the density has a maximum there.", "The values leave out spin–orbit coupling."], "structure": {"cell": {"a": 3.254, "c": 16.107}, "sites": [["Mg", "1a", 0, 0, 0], ["Mg", "2g", 0, 0, 0.2046], ["Mg", "2g", 0, 0, 0.4066], ["Cu", "1d", 0.5, 0.5, 0.5], ["Au", "2h", 0.5, 0.5, 0.1027], ["Au", "2h", 0.5, 0.5, 0.3078]], "relaxed_in": "r²SCAN", "starting_structure": "a calculated one from the Alexandria database"}, "values": {"mean_charges_e": {"Mg": 1.61, "Cu": -1.41, "Au": -1.66}, "charges_of_unlike_sites_e": {"Au1": -1.63, "Au2": -1.68}, "mean_basin_volumes_Å3": {"Mg": 5.7, "Cu": 24.6, "Au": 29.3}}, "ground_state": {"method": "r²SCAN", "program": "our DFT code", "energy_above_hull_meV_per_atom": 25, "magnetic_order": "none"}, "run_times": {"this_property": ["Our DFT code, r²SCAN single point with Bader charges (10 atoms, 484 k-points): 22 s on 4 vCPUs (AMD EPYC)."]}}